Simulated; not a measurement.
{"formula": "Ti2PdN", "space_group": "R3m", "property": "Bader charges", "method": {"name": "r²SCAN, with Bader's analysis of the density", "program": "our DFT code", "known_error": "In our tests on over 100 crystals, our DFT code's and VASP's mean charges of an element differed by 0.01 e in the median, and by about 0.3 e at most, in perchlorates, where our DFT code's match a calculation with all the electrons."}, "notes": ["Sites are numbered by element in the order of the structure's list, and are given only where an element's atoms differ by 0.05 e or more.", "A Bader charge is not an oxidation state: in a salt it's usually smaller, and in an alloy it also counts how the atoms share the space.", "Our own script averages the atoms' charges, and gives any maximum of the density on a bond between two like atoms of a non-metal or metalloid to those atoms.", "Electrons between the atoms, as in an electride, count as an atom's unless the density has a maximum there."], "caution": "The crystal's structure or ground state is in some doubt; see the notes after the results.", "structure": {"cell": {"a": 2.965, "c": 19.962}, "sites": [["Ti", "3a", 0, 0, 0], ["Ti", "3a", 0, 0, 0.2165], ["Pd", "3a", 0, 0, 0.4413], ["N", "3a", 0, 0, 0.6096]], "relaxed_in": "r²SCAN", "starting_structure": "a calculated one from the Alexandria database"}, "values": {"mean_charges_e": {"Ti": 1.48, "Pd": -1.07, "N": -1.89}, "charges_of_unlike_sites_e": {"Ti1": 1.55, "Ti2": 1.42}, "mean_basin_volumes_Å3": {"Ti": 9.6, "Pd": 20.5, "N": 11.0}}, "ground_state": {"method": "r²SCAN", "program": "our DFT code", "energy_above_hull_meV_per_atom": 69, "magnetic_order": "ferromagnetic", "kind_of_order_is_decided_in_this_method": false}, "notes_on_the_results": {"notes": ["The remaining notes are on the crystal's structure and ground state.", "Another structure of this formula, one from Alexandria in space group Cmcm, lies 46 meV per atom below the crystal.", "The magnetic order is undecided, since the lowest states are too close to rank with confidence. DFT often gives a metal weak moments that the real one lacks, so this one's may not be real."]}, "run_times": {"this_property": ["Our DFT code, r²SCAN single point with Bader charges (4 atoms, 5,324 k-points, spin-polarised): 72 s on 16 vCPUs (Intel Xeon)."]}}